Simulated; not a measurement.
{"formula": "CoPd4Au", "space_group": "Pmmm", "property": "optical response and colour of a metal", "method": {"name": "r²SCAN", "program": "dft", "known_error": "In our tests on 21 metals, its reflectance near 633 nm missed the measured one by 4 percentage points in the median, but by 19 to 28 in copper, TiN and AuAl₂, and in an earlier test by 38 in VN."}, "notes": ["The spectrum is that of independent particles, without local fields or spin–orbit coupling. The free electrons' damping isn't calculated, but taken as 0.1 eV. The transitions between bands are smeared by 0.1 eV, and their lifetimes, which would smooth peaks and dips, are left out.", "A reflectance is a flat surface's at normal incidence, and the colour is that of its mirror reflection in daylight. They and ε are means over polarisations. The film is free-standing and has that mean ε, and the sunlight is AM1.5G. The sphere is far smaller than the wavelength, and a value for a range is a mean over photon energy.", "These are the figures of the magnetic order that is given, and can change much with that order. The plasma energy and colour can be far off if the moments are false.", "The lowest plasmon is taken as the first energy at which ε₁ rises through zero with an ε₂ under 2, or under 5 if that zero is sharp.", "The remaining notes are on the crystal's structure and ground state.", "r²SCAN puts the magnetic metals Cr, Fe and Co too low in energy beside many of their compounds, so one that has been made can seem unstable, most of all where that element is among its competing phases.", "r²SCAN can give a metal moments that are too large, or that the real one lacks, and can choose the wrong order."], "values": {"unscreened_plasma_energy_of_free_electrons_eV": 5.49, "least_unscreened_plasma_energy_over_polarisations_eV": 4.82, "polarisation_of_plasmon_and_onset": "along a", "lowest_plasmon_eV": null, "interband_onset_eV": null, "reflectance_percent": {"450 nm": 61, "550 nm": 66, "633 nm": 69, "650 nm": 69}, "permittivity_at_633_nm": {"ε1": -14, "ε2": 21}, "interband_ε2": {"0.5 eV": 72, "0.75 eV": 56, "1 eV": 46, "1.25 eV": 41, "1.5 eV": 33, "2 eV": 20, "3 eV": 11, "5 eV": 5.2}, "plasmonic_quality_−ε1/ε2_at_633_nm": 0.65, "colour_CIELAB": {"L*": 85, "a*": 1, "b*": 5, "C*": 5}, "sunlight_absorbed_by_an_opaque_piece_percent": 31, "daylight_through_a_10_nm_film_percent": 23, "width_of_hyperbolic_range_eV": 0.0, "absorption_of_a_small_sphere_in_water_um2_per_um3": {"400 to 700 nm": 16, "700 to 1350 nm": 3.6}, "mean_interband_ε2_from_800_to_2500_nm": 47}, "structure": {"cell": {"a": 2.764, "b": 3.865, "c": 8.372}, "sites": [["Co", "1a", 0, 0, 0], ["Pd", "2q", 0, 0, 0.3232], ["Pd", "2t", 0.5, 0.5, 0.1554], ["Au", "1h", 0.5, 0.5, 0.5]], "relaxed_in": "r²SCAN", "starting_structure": "a calculated one from the Alexandria database"}, "ground_state": {"method": "r²SCAN", "program": "dft", "energy_above_hull_meV_per_atom": 30, "magnetic_order": "ferromagnetic"}, "notes_on_the_results": {"notes": ["The free electrons' plasma energy is 5.49 eV (6.1 along a, 4.8 along b and 5.5 along c). The plasmon is given for light polarised along a, where the crystal conducts best. That polarisation's ε₁ first rises through zero at 7.59 eV, but with an ε₂ of 2.4 that is too damped to count as a plasmon. With such a loss a zero counts only if its width is under a fifth of its energy, and this one's width is 5.35 eV. That polarisation has no plasmon up to 24 eV.", "For light polarised along a, the ε₂ of the transitions between bands is already over 1 at 0.3 eV, the lowest energy that is looked at, so no onset is given.", "At 633 nm, depending on the polarisation, it reflects 70% along a, 72% along b and 66% along c, a contrast of 6 points.", "The absorption of a small sphere of it in water has no strong, clear peak between 0.5 and 5 eV, but rises to 98 μm² per μm³ by 5 eV. The sphere's plasmon needs ε₁ near −3.5 and a small ε₂.", "From 7.41 eV to 7.59 eV, ε₁ is negative for one polarisation and positive for another. But to count as hyperbolic it has to be larger in size than ε₂ in both, and no such range is 0.05 eV wide. Within that stretch it comes nearest at 7.49 eV, where ε is −0.09 + 2.5i along a, 0.09 + 2.5i along b and 0.06 + 2.5i along c."]}, "run_times": {"this_property": ["r²SCAN single point with independent-particle optics (6 atoms, 936 k-points, 468-point k-mesh for the optics, 111 bands, k·p interpolation between the k-points, spin-polarised): 3.5 min on 4 vCPUs (AMD EPYC)."]}}